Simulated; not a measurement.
{"formula": "YCo2Ga2", "space_group": "P4/nmm", "property": "magnetic ground state among collinear orders", "method": {"name": "r²SCAN", "program": "dft", "known_error": "On metals of V to Ni other than oxides and halides in our tests, it told rightly whether a magnet has a net moment or is an antiferromagnet in 82 of 96, made strong magnets' net moments 14% too large on average, and gave moments to 13 of 22 that have no magnetic order. Its competing phases and elements may have used any of our builds. Put on one zero, their energies agreed within 0.13 meV per atom in nine of ten, but about one magnetic run in fifty ended in another state."}, "notes": ["The moments are spins alone, and a site's is that within a sphere whose radius is about 0.4 of its atom's shortest bond.", "A label such as Co1 counts that element's sites, in the structure's order.", "r²SCAN puts the magnetic metals Cr, Fe and Co too low in energy beside many of their compounds, so one that has been made can seem unstable, most of all where that element is among its competing phases.", "Plain r²SCAN's moments in the antiferromagnetic metals that we tested were about right where the measured ones are large, but 1 to 2 μB too high where those are about 2 μB or less. Plain r²SCAN also gives moments, small or large, to many metals that have no magnetic order."], "caution": "Some of these results are doubtful; see the notes after them.", "values": {"magnetic_order": "antiferromagnetic", "kind_of_order_is_decided_in_this_method": true, "net_moment_μB_per_formula_unit": 0.0, "site_moments_μB": {"Co1": [1.13, -1.13]}, "list_of_orders": [{"order": "the ground state's order (spins opposed in all of the Co1–Co1 pairs at 2.88 Å)", "energy_meV_per_magnetic_atom": -16.2}, {"order": "spins opposed in half of the Co1–Co1 pairs at 2.88 Å, half of the Co2–Co2 pairs at 3.80 Å and 3/4 of the Co1–Co2 pairs at 6.35 Å", "energy_meV_per_magnetic_atom": -10.4}, {"order": "spins opposed in none of the Co1–Co1 pairs at 2.88 Å, all of the Co2–Co2 pairs at 3.80 Å and none of the Co1–Co2 pairs at 6.35 Å (0.2 to 0.7 μB on Co)", "energy_meV_per_magnetic_atom": -7.4}, {"order": "no moments", "energy_meV_per_magnetic_atom": 0}]}, "structure": {"origin_choice": 2, "cell": {"a": 4.115, "c": 9.441}, "sites": [["Y", "2c", 0.25, 0.25, 0.2389], ["Co", "2a", 0.75, 0.25, 0], ["Co", "2c", 0.25, 0.25, 0.6267], ["Ga", "2b", 0.75, 0.25, 0.5], ["Ga", "2c", 0.25, 0.25, 0.8746]], "relaxed_in": "r²SCAN", "starting_structure": "a calculated one from the Alexandria database"}, "ground_state": {"method": "r²SCAN", "program": "dft", "energy_above_hull_meV_per_atom": 146}, "notes_on_the_results": {"notes": ["By their coarse meshes of k-points, the list's energies can be several meV off.", "Another structure of this formula, one from OQMD in space group I4/mmm, lies 52 meV per atom below the crystal.", "Spins are opposed in all of the Co1–Co1 pairs at 2.91 Å and in none at 4.12 Å. The spins form alternating (100) layers, 2.1 Å apart.", "This is the lowest state found from 11 collinear starts. The list's distances and energies, per magnetic atom, are from rougher runs with fewer k-points, on the structure relaxed from parallel spins. With the two compared states relaxed and with the full k-points, this state lies 25 meV per magnetic atom below the state without moments. The list leaves out further states, from −6.4 up. The atoms that count as magnetic here are half of the Co."]}}